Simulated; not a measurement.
{"series": "Co(CO)2* → Co(CO)* + CO* on CoSi(100)", "what_changes": "the layer that covers the face", "about": "These values are gathered from the members' own records, and the series may have further members that aren't given here. A pair of members is compared in the methods that have both. The methods disagree on it if two put it in opposite orders, each by more than any stated margin, and it's otherwise too close to tell if one is within that margin. Signs are counted likewise. A percentage is null where the mean size is within the margin. Agreement between methods doesn't show that they're right.", "quantities": [{"quantity": "the top above the reactants, in eV", "methods_and_checks": ["Plane-wave PAW DFT. rev-vdW-DF2 made the structures and vibrations, from starts that learned potentials proposed, and r²SCAN+rVV10, optB88-vdW and RPBE are single points on those structures. optB88-vdW is close kin to rev-vdW-DF2, so their agreement shows little. RPBE has no dispersion, so it binds large fragments too weakly, to the slab and to each other. A star marks what is adsorbed. Energies are electronic, with no zero-point energy unless they say so. PET-MAD ran with D3 dispersion. A covered cell keeps its whole layer, and no barrier to getting through that is counted. Against 15 barriers of small molecules on Ru, Rh, Ir and NiAl, derived from measurements (three are those of functionals that match molecular beams, one of them RPBE), the mean absolute error was 0.41 eV (46% of the mean size) in rev-vdW-DF2, 0.50 (55%) in r²SCAN+rVV10, 0.35 (39%) in optB88-vdW and 0.16 (18%) in RPBE. On average rev-vdW-DF2 put the 7 from the gas 0.56 eV (77%) too low, the 5 splittings on the surface 0.29 eV (31%) too low and the 3 recombinations 0.28 eV (22%) too high. In rev-vdW-DF2, 29 differences between them of over 0.2 eV (0.87 on average) were 58% off, and 86% had the right sign. So rev-vdW-DF2 missed our pass mark (0.2 eV and 25%, with differences under 50% off and 85% right in sign). RPBE met it. Trends between faces are barely tested. No measured case had a halogen, a precursor or a large ligand, or was on Mo or a silicide. That check is of clean faces. Among spectators only two values were checked, water's binding among O on Ru and CO's barrier to burning among O on Rh (with 0.44 of a layer, against the measured 0.5), and the mean absolute error was 0.18 eV (20% of the mean size) in rev-vdW-DF2, 0.33 (37%) in r²SCAN+rVV10, 0.18 (21%) in optB88-vdW and 0.27 (30%) in RPBE. These are too few for a pass."], "members": [{"member": "none", "note": "In DFT a rough band between a minimum of the reactants and one of the products showed no saddle above both, so the top is the highest minimum on it.", "r²SCAN+rVV10": 0.36, "optB88-vdW": 0.35, "RPBE": 0.32}, {"member": "SiCl*, 10 in the cell, or 8.5 a nm²", "note": "On the lowest proposed path DFT couldn't converge this step's saddle, so the barrier is only an estimate, which may be too high or too low. Its own record lists doubts. ", "rev-vdW-DF2": 0.23, "r²SCAN+rVV10": 0.54, "optB88-vdW": 0.11, "RPBE": 0.07}]}]}